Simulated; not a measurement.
{"formula": "YSc2Ir", "space_group": "Pnma", "property": "magnetic ground state among collinear orders", "method": {"name": "r²SCAN", "program": "dft", "known_error": "On metals with no moment on V to Ni or in an f shell in our tests, it told rightly whether a magnet has a net moment or is an antiferromagnet in 4 of 7, gave moments to 7 of 18 that have no magnetic order, and made weak magnets' moments several times too large. Its competing phases and elements may have used any of our builds. Put on one zero, their energies agreed within 0.13 meV per atom in nine of ten, but about one magnetic run in fifty ended in another state."}, "notes": ["The moments are spins alone, and a site's is that within a sphere whose radius is about 0.4 of its atom's shortest bond.", "The values with spin–orbit coupling rest on a further run, with no atom moved and the spins started along c. All the others leave it out.", "This is the lowest state found from nine collinear starts."], "caution": "Some of these results are doubtful; see the notes after them.", "values": {"magnetic_order": "ferromagnetic", "kind_of_order_is_decided_in_this_method": false, "net_moment_μB_per_formula_unit": 0.27, "magnetisation_T": 0.034, "site_moments_μB": {"Sc": 0.05}, "spin_polarisation_at_fermi_level_percent": -11, "with_spin_orbit": {"net_spin_moment_μB_per_formula_unit": 0.13}, "without_it_on_the_same_k_points": {"net_spin_moment_μB_per_formula_unit": 0.32}}, "structure": {"cell": {"a": 7.091, "b": 8.65, "c": 6.057}, "sites": [["Y", "4c", 0.0329, 0.25, 0.1189], ["Sc", "8d", 0.1715, 0.0623, 0.6627], ["Ir", "4c", 0.3839, 0.25, 0.9318]], "relaxed_in": "r²SCAN", "starting_structure": "a calculated one from the Alexandria database"}, "ground_state": {"method": "r²SCAN", "program": "dft", "energy_above_hull_meV_per_atom": 48}, "notes_on_the_results": {"notes": ["Its moments are too faint for the states to be ranked, so the kind of order isn't decided.", "The polarisation is averaged over about 0.1 eV, and is negative since it favours the minority spin.", "DFT often gives a metal weak moments that the real one lacks, so this one's may not be real."]}}